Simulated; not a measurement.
{"formula": "AgNi6S8", "space_group": "R-3", "property": "relaxed structure and formation energy", "method": {"name": "r²SCAN", "program": "dft", "known_error": "On magnetic metals in our tests, it missed measured formation enthalpies by 0.08 eV per atom and volumes by 2% on average. Its competing phases and elements may have used any of our builds. Put on one zero, their energies agreed within 0.13 meV per atom in nine of ten, but about one magnetic run in fifty ended in another state."}, "notes": ["A learned potential took the relaxation's first steps, and DFT finished it. No distortion of lower symmetry was looked for, except any that an order of spins or orbitals brings, so the crystal may be unstable against one.", "The hull is built from a list of measured and predicted phases of these elements, in the same method. Most of those were relaxed by a learned potential and then loosely by DFT, which in a few left the potential's cell as it was.", "In our tests the cohesive energies of 22 transition metals missed by 0.4 eV per atom on average, and a compound carries its elements' errors in proportion.", "The states at the Fermi level are averaged over about 0.1 eV.", "A label such as S1 counts that element's sites, in the structure's order.", "The formation energy is relative to fcc Ag, ferromagnetic fcc Ni and orthorhombic S₈.", "Our list of phases has no other structure of this formula, so none was compared.", "Without a U, r²SCAN can turn an insulating sulfide or selenide with moments into a metal, as r²SCAN did GaV₄S₈ in our tests, though most such metals had no gap in HSE06 either."], "caution": "Some of these results are doubtful; see the notes after them.", "structure": {"cell": {"a": 9.092, "c": 10.191}, "sites": [["Ag", "3a", 0, 0, 0], ["Ni", "18f", 0.0207, 0.1914, 0.3825], ["S", "6c", 0, 0, 0.2385], ["S", "18f", 0.0377, 0.4075, 0.2507]], "relaxed_in": "r²SCAN", "before_relaxation": {"source": "a calculated one from the Alexandria database", "space_group": "R-3", "cell": {"a": 9.084, "c": 10.255}, "sites": [["Ag", "3a", 0, 0, 0], ["Ni", "18f", 0.0222, 0.1944, 0.3818], ["S", "6c", 0, 0, 0.2388], ["S", "18f", 0.0349, 0.4078, 0.251]]}}, "values": {"formation_energy_eV_per_atom": -0.363, "energy_above_hull_meV_per_atom": 89, "cohesive_energy_eV_per_atom": 3.99, "band_gap_eV": 0.0, "states_at_fermi_level_per_eV_per_atom": 0.3, "unenhanced_sommerfeld_coefficient_mJ_per_K2_per_mol_of_atoms": 0.7, "density_g_per_cm3": 4.89, "volume_Å3_per_atom": 16.21, "magnetic_order": "ferromagnetic", "kind_of_order_is_decided_in_this_method": false, "net_moment_μB_per_formula_unit": 2.46, "dimensions_of_bonding": 3, "is_polar": false, "nearest_neighbours_Å": {"Ni–S": 2.21, "Ag–S": 2.43}, "neighbours": {"Ag": "8 S (2 at 2.43 and 6 at 3.20 Å, the nearest two 180° apart)", "Ni": "5 S at 2.21 to 2.32 Å and 5 Ni (1 at 2.80, 2 at 2.87 and 2 at 2.91 Å) [NiS₅ square pyramid]", "S1": "3 Ni at 2.21 Å and 1 Ag at 2.43 Å", "S2": "4 Ni at 2.23 to 2.32 Å and 1 Ag at 3.20 Å"}, "lowest_mixture_of_other_formulas": [{"formula": "Ni3S4", "space_group": "Fd-3m", "share_of_atoms": 0.933, "formation_energy_eV_per_atom": -0.484, "structure_is_from": "the Materials Project"}, {"formula": "Ag", "share_of_atoms": 0.067}], "energy_above_that_mixture_meV_per_atom": 89}, "notes_on_the_results": {"notes": ["Through its 8 S, Ag shares edges with 6 Ni, and corners with 18 Ni. Through its 5 S, Ni shares edges with 1 Ag and 5 Ni, and corners with 3 Ag and 4 Ni (Ni–S–Ni 131 to 132°).", "The magnetic order is undecided, since the lowest states are too close to rank with confidence. DFT often gives a metal weak moments that the real one lacks, so this one's may not be real."]}, "run_times": {"relaxation_and_ground_state": ["The learned potential PET-OMat, first guess at the structure, which DFT may not use (15 atoms): 7 s on 4 vCPUs (AMD EPYC).", "r²SCAN single point, 2 runs (15 atoms): 21 s (196 k-points, light settings) and 23 s (54 k-points, spin-polarised) on 4 vCPUs (Intel Xeon).", "r²SCAN single point, 13 runs (spin-polarised): from 13 s (15 atoms, 196 k-points, light settings) to 3.4 min (30 atoms, 128 k-points, light settings) on 16 vCPUs, summing to 11 min.", "r²SCAN relaxation, 2 runs (spin-polarised): 31 s (15 atoms, 196 k-points, 6 steps) and 85 s (30 atoms, 6×6×6 k-mesh, 4 steps) on 16 vCPUs (Intel Xeon).", "r²SCAN single point, 2 runs (15 atoms, 196 k-points, spin-polarised, light settings): 4.7 to 8.3 min each on 16 vCPUs.", "r²SCAN single point with band energies (15 atoms, 432 k-points, bands at 178 k-points, spin-polarised): 27 s on 16 vCPUs (AMD EPYC).", "Together these used 7.0 vCPU-hours."]}}